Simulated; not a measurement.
{"formula": "Cr7C3", "space_group": "Pnma", "property": "a calculation that gave no result", "of": {"calculation": "the vibrations' shifts with pressure"}, "method": {"name": "the vibrations' shifts with pressure, for the crystal as relaxed in r²SCAN", "program": "dft"}, "notes": ["The remaining notes are on the crystal's structure and ground state.", "r²SCAN puts the magnetic metals Cr, Fe and Co too low in energy beside many of their compounds, so one that has been made can seem unstable, most of all where that element is among its competing phases.", "r²SCAN can give a metal moments that are too large, or that the real one lacks, and can choose the wrong order."], "structure": {"cell": {"a": 4.501, "b": 6.944, "c": 11.961}, "sites": [["Cr", "4c", 0.0566, 0.25, 0.1235], ["Cr", "4c", 0.2561, 0.25, 0.7027], ["Cr", "4c", 0.2704, 0.25, 0.9141], ["Cr", "8d", 0.0485, 0.0642, 0.3103], ["Cr", "8d", 0.2527, 0.0665, 0.5171], ["C", "4c", 0.4584, 0.25, 0.063], ["C", "8d", 0.035, 0.0319, 0.8486]], "relaxed_in": "r²SCAN", "starting_structure": "a measured one from the Crystallography Open Database"}, "ground_state": {"method": "r²SCAN", "program": "dft", "energy_above_hull_meV_per_atom": 77, "magnetic_order": "antiferromagnetic"}, "notes_on_the_results": {"notes": ["The force constants of the relaxed, squeezed and stretched cells couldn't all be had. The electrons, or their response, did not reach self-consistency."]}, "run_times": {"this_calculation": ["r²SCAN relaxation in a fixed cell, 10 runs (40 atoms, 240 k-points, spin-polarised): from 13 min (2 steps) to 47 min (6 steps) on 16 vCPUs (AMD EPYC), summing to 5.6 h.", "r²SCAN finite-difference Γ-point phonons with their ground state, with its SCF unconverged, 4 runs (40 atoms, 240 k-points, spin-polarised): 57 min to 1.9 h each on 16 vCPUs (Intel Xeon), summing to 4.9 h.", "Together these used 167 vCPU-hours."]}}